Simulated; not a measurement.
{"film": "amorphous Ga–Zn oxide (Ga:Zn = 1:2)", "defect": "one added H", "method": "Plane-wave PAW DFT in VASP 6.6.1, with the potentials In_d, Ga_d_GW, Zn, O and H, at 450 eV, in a periodic amorphous cell of about 72 metal atoms, made self-consistent at the one k-point (¼, ¼, ¼). Each run begins with a rough one in PBEsol, which in a charged cell gives a BRMIX warning, as it starts from neutral atoms. Every run is a single point at a structure that r²SCAN relaxed in our DFT code, in a cell that a learned potential had quenched. A defect's structure is a minimum from a search about one site. It needn't be the lowest there, nor its charge the stable one. The cell has one defect for about 100 O, and a uniform background cancels any charge. Its O are matched to the perfect film's by the least movement, which also names any vacant site, and a distance from the defect is from the nearest of that site and its H. r²SCAN and LAK are meta-GGAs, and HSE06 is a screened hybrid. A shift is a core electron's binding energy, as XPS sees it, less its element's mean in the perfect cell. An initial-state shift has no hole, and is that of the depth of r²SCAN's 1s level, for the metals too. A shift with the hole comes from the cost in total energy of taking an electron from one atom's O 1s, In 3d, Ga 2p or Zn 2p shell and out of the cell, while the valence electrons relax, without spin, and the atoms and the other core electrons are held. That cost less the 1s level's depth is set against its mean over eight O, or two atoms of that metal, drawn at random from the perfect cell, and the difference is added to the initial-state shift. A defect's cell is aligned with the perfect one on the levels of the half of the atoms that lie furthest from the defect. The atoms described are any hydroxyl's O, the nearest metal to any H on metal and, where electrons are trapped, the nearby metal or pair of metals whose spheres gain most s electrons in r²SCAN. Beside an H, those must also match the metals that hold the electrons in our DFT code. If that leaves no O or no metal, the most changed one is added, which is that within 4 Å whose 1s level the defect moves most, up or down. In, Ga and Zn count as bonded to O within 2.65, 2.35 and 2.5 Å, and to H within 2.45, 2.2 and 2.25, and H to O within 1.3.", "film's_making": "The film is modelled by 7 cubic, periodic and stoichiometric cells of 156 atoms, with no surface and no hydrogen of their own. A learned potential cooled each from a melt, at 30 K/ps from 1,900 to 700 K, at no pressure. Most compositions were cooled more slowly, but those like this one then tend to crystallise. 1 more of this film's cells was dropped for beginning to crystallise. r²SCAN relaxed the cells to zero pressure, though a cube keeps a shear stress of about 1 GPa, and aged them: it put a vacancy (neutral, and +2) or a proton at each O, or a hydride beside each metal atom, relaxed, undid that and relaxed again, and kept any form that was over 0.04 eV lower with no O–O or metal–metal bond. A wider search can still find lower ones. A sputtered or ALD film isn't made so, and its structure may differ.", "known_errors": "An initial-state shift can have the wrong sign beside a defect: in our first 450 or so defects, r²SCAN's hole added 0.4 to 1.0 eV at a hydroxyl, and took 0.3 to 1.0 eV from a metal with trapped electrons, 0.2 ± 0.1 from a hydride's metal and 0.1 ± 0.2 from an O beside a vacancy. Beside a charged defect that was alone, with no free carriers, the shifts would be roughly 0.2 eV higher for each positive charge and lower for each negative one, which can be 100% of them, and that isn't added. The few drawn atoms leave the zero of the shifts with a hole unsure by about 0.04 eV, or 8% of a shift of 0.5 eV. In five defects' cells, a cutoff of 600 eV or four k-points moved r²SCAN's shifts by at most 0.01 eV, or 2% of their mean size. Between gases, such shifts were within about 5% of those of PySCF with all electrons, though each metal had only two or three gases. No larger cell was tried, and no second code has repeated a film.", "lab_check": "Against hydroxyls' measured O 1s shifts in eight crystalline hydroxides and oxyhydroxides, r²SCAN's were 14% (0.16 eV) off on average, mostly too small, which passes our bar of 25%. LAK's and HSE06's were 12% off. In amorphous InGaZnO₄, ZnGa₂O₄ and ZnAl₂O₄, seven separations of O 1s from a metal's line, less the same in that metal's own oxide, were 92% (0.23 eV) off in r²SCAN, which misses that bar, though the sources themselves scatter by 0.1 to 0.3 eV. The shifts of metal–metal bonds in GaSe and InSe had the right sign and were 33% too small, but are too few for a test. No shift at a vacancy or a hydride was checked.", "series": "XPS shifts: added H atoms in amorphous Ga–Zn oxide (Ga:Zn = 1:2)", "cell": {"name": "cell 7, site 122", "atoms_with_no_defect": "Ga24 Zn48 O84", "side_Å": 12.62, "film's_density_g/cm³": 5.14}, "charge": "+1", "hydrogen_is": "a hydroxyl", "atoms_within_4_Å_of_the_defect_or_described_below,_by_their_numbers_in_this_cell,_xyz_in_Å": "H 156: 0.00 0.00 0.00; O 129: 0.25 0.87 0.35; Zn 66: -0.88 0.84 2.05; O 77: -2.12 -0.35 1.10; Zn 47: -0.45 2.25 -0.92; Zn 46: 2.24 0.97 0.85; O 73: 2.80 -0.72 0.11; O 79: -1.20 -2.41 -1.64; Zn 33: -1.54 -2.03 1.87; O 122: -2.36 1.67 -1.34; Zn 67: 2.02 -2.13 1.26; O 137: 0.33 -2.28 2.41; Ga 11: -3.28 0.60 0.01; O 132: 0.89 -1.16 -3.16; O 90: 0.46 2.10 -2.75; Zn 60: 1.64 0.55 -3.10; O 128: 2.34 2.69 -0.02; O 149: 0.00 0.44 3.68; Ga 13: -0.91 -1.64 -3.26; Zn 24: -2.95 -2.29 -0.87; O 103: -2.00 2.39 2.43; O 111: -0.73 3.90 0.08; Zn 28: 0.09 -3.78 -1.25", "atoms": [{"line": "O 1s of atom 129", "is": "a hydroxyl's O", "neighbours_(and_how_many_O_each_metal_has)": "Zn at 2.01 Å (4 O), Zn at 2.04 Å (4 O), Zn at 2.05 Å (4 O); H at 0.969 Å", "from_the_defect_Å": 0.97, "in_the_perfect_film": "Zn at 1.96 Å (4 O), Zn at 2.00 Å (4 O), Zn at 2.01 Å (4 O), Zn at 2.03 Å (5 O)", "moved_from_there_Å": 0.31, "initial-state_shift_in_r²SCAN_eV": 0.96, "of_which_the_change_from_the_perfect_film_eV": 1.32, "shift_with_the_hole_eV": {"r²SCAN": 1.77, "LAK": 1.89, "HSE06": 1.8}}, {"line": "Zn 2p of atom 60", "is": "the most changed metal within 4 Å", "neighbours": "O at 1.87, 1.98, 1.99 and 2.22 Å; nearest metal Zn at 2.72 Å", "from_the_defect_Å": 3.55, "in_the_perfect_film": "O at 1.96, 2.03, 2.09, 2.19 and 2.42 Å; nearest metal Zn at 2.79 Å", "moved_from_there_Å": 1.48, "initial-state_shift_in_r²SCAN_eV": 0.6, "of_which_the_change_from_the_perfect_film_eV": 0.4, "shift_with_the_hole_eV": {"r²SCAN": 0.6, "LAK": 0.61, "HSE06": 0.62}}], "other_atoms_within_4_Å": {"columns": "the atom (and its neighbours), its distance from the defect in Å, its initial-state shift in r²SCAN, and the change in that from the perfect film, in eV", "rows": ["Zn 66 (4 O) 2.38 -0.38 0.05", "O 77 (GaZn2) 2.42 -0.46 0.09", "Zn 47 (4 O) 2.47 0.17 0.15", "Zn 46 (4 O) 2.59 -0.16 -0.04", "O 73 (GaZn2, was GaZn3) 2.89 -0.29 -0.11", "O 79 (GaZn2) 3.15 -0.43 -0.13", "Zn 33 (4 O, was 3 O) 3.16 0.21 -0.21", "O 122 (Ga2Zn2) 3.19 0.20 -0.30", "Zn 67 (4 O) 3.19 0.22 0.08", "O 137 (Zn4) 3.33 0.35 -0.10", "Ga 11 (4 O) 3.34 0.04 0.09", "O 132 (Ga2Zn) 3.48 -0.02 -0.02", "O 90 (GaZn3) 3.49 0.85 0.41", "O 128 (GaZn2) 3.57 -0.22 0.28", "O 149 (Zn3) 3.71 -0.70 0.08", "Ga 13 (4 O) 3.77 -0.52 -0.20", "Zn 24 (4 O) 3.84 -0.41 -0.01", "O 103 (GaZn2, was Ga2Zn2) 3.95 -0.10 -0.05", "O 111 (GaZn2) 3.97 -0.22 0.01", "Zn 28 (4 O) 3.98 -0.31 -0.12"]}, "initial-state_shifts_in_r²SCAN_of_the_cell's_83_O_other_than_a_hydroxyl's": {"mean_change_from_the_perfect_film_of_the_11_within_4_Å_eV": 0.02, "greatest_eV": {"here": 0.98, "at_the_same_sites_in_the_perfect_film": 1.23}, "number_over_+0.8_eV": {"here": 2, "at_the_same_sites_in_the_perfect_film": 1}}, "rough_addition_to_the_shifts_beside_the_defect_if_it_were_alone,_with_no_background_or_free_carriers,_as_a_point_charge_in_the_film's_calculated_static_permittivity_eV": 0.25, "mean_seconds_for_one_hole_on_16_vCPUs,_with_the_last_two_starting_from_r²SCAN's_orbitals": {"the start in PBEsol": 229, "r²SCAN": 276, "LAK": 367, "HSE06": 2728}, "run_times": ["r²SCAN ground state, with core levels and field gradients, in VASP, 2 runs (156 to 157 atoms): 342 to 470 s each on 16 vCPUs (AMD EPYC).", "single points with a core hole in r²SCAN, then LAK, then HSE06, in VASP, 2 runs (157 atoms): 3,137 to 4,067 s each on 16 vCPUs (Intel Xeon).", "LAK ground state, with core levels and field gradients, in VASP (157 atoms): 382 s on 16 vCPUs (Intel Xeon).", "HSE06 ground state, with core levels and field gradients, in VASP (157 atoms): 2,279 s on 16 vCPUs (AMD EPYC)."]}